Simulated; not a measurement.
{"formula": "Ho5Co4Si14", "space_group": "P2_1/c", "property": "orbital make-up of the electronic states", "method": {"name": "r²SCAN, with Löwdin's projections of the states", "program": "our DFT code", "known_error": "In our tests on 61 crystals, our DFT code and VASP agreed within 0.05 eV on a centre and 1 point on a share nine times in ten, but another choice of orbitals often changes a share by 10 to 60% of itself, and typically moves a centre by 0.1 eV, or by 0.3 for an early metal's d and 0.7 for a metal's p."}, "notes": ["Our DFT code projects the states on free atoms' orbitals, made orthogonal by Löwdin's method, and our own script averages over energy, so counts and shares are approximate.", "A shell's centre is the mean energy of the middle 80% of its filled states, over all its element's atoms, and its marks are the means around their 10% and 90% points. Its count includes its share of the bonds, so a formally empty shell has one too.", "Energies are from the Fermi level, and states are counted down to −12 eV, or −17 for Ho 5d and Si 3p. A shell may have gaps between its marks, so its centre is a mean and needn't be a level. Weight in a distant band can pull a mark far out, and the centre too.", "Densities of states are of both spins, and are converged to about 5%, except beside narrow peaks and in dips. Those at the Fermi level are averaged over about 0.1 eV, so beside a steep edge they take in its tail.", "The rest of the states lies in shells that aren't named, such as most elements' outer s, or in no orbital, as between the atoms. Most metals' empty p shells aren't projected on, so their neighbours' counts and shares take in part of that weight.", "The d shell of Ho is wide enough to take in part of the neighbours' states, so its weight in the filled states and at the Fermi level can be too high.", "The remaining notes are on the crystal's structure and ground state.", "Ho is calculated as trivalent, with its 4f electrons held in the core, so their moment and levels are left out. Its PAW file is pslibrary's, regenerated with an added f projector that was set by agreement with VASP.", "r²SCAN can give a metal moments that are too large, or that the real one lacks, and can choose the wrong order."], "caution": "The crystal's structure or ground state is in some doubt; see the notes after the results.", "values": {"filled_shells": {"Ho 5d": {"electrons_per_atom": 2.4, "centre_eV": -3.08, "lower_mark_eV": -8.3, "upper_mark_eV": -0.5}, "Co 3d": {"electrons_per_atom": 8.0, "centre_eV": -2.19, "lower_mark_eV": -4.0, "upper_mark_eV": -0.9}, "Si 3p": {"electrons_per_atom": 2.8, "centre_eV": -3.78, "lower_mark_eV": -8.5, "upper_mark_eV": -1.1}}, "states_at_the_fermi_level_per_eV_per_atom": 0.29, "mean_states_per_eV_per_atom_in_ranges_from_the_fermi_level": {"−1.5 to 0 eV": 0.54, "−0.3 to 0 eV": 0.36, "0 to 0.3 eV": 0.23, "0 to 1.5 eV": 0.28}, "shares_at_the_fermi_level_percent": {"Ho 5d": 32, "Co 3d": 30, "Si 3p": 30, "the rest": 8}, "states_at_the_fermi_level_per_eV_per_atom_of_its_element": {"Ho 5d": 0.44, "Co 3d": 0.51, "Si 3p": 0.14}}, "structure": {"cell": {"a": 12.371, "b": 7.775, "c": 7.703, "beta": 98.71}, "sites": [["Ho", "2a", 0, 0, 0], ["Ho", "4e", 0.3631, 0.2475, 0.3419], ["Ho", "4e", 0.3634, 0.749, 0.3389], ["Co", "4e", 0.0003, 0.6277, 0.8713], ["Co", "4e", 0.2478, 0.5001, 0.5599], ["Si", "4e", 0, 0.1636, 0.3367], ["Si", "4e", 0.1759, 0.7258, 0.0371], ["Si", "4e", 0.1761, 0.0059, 0.7681], ["Si", "4e", 0.1758, 0.2259, 0.5494], ["Si", "4e", 0.1764, 0.5061, 0.8175], ["Si", "4e", 0.4385, 0.0003, 0.1076], ["Si", "4e", 0.4449, 0.0004, 0.6144]], "relaxed_in": "r²SCAN", "starting_structure": "a measured one from the Crystallography Open Database"}, "ground_state": {"method": "r²SCAN", "program": "our DFT code", "energy_above_hull_meV_per_atom": 0, "magnetic_order_without_4f_moments": "ferromagnetic", "kind_of_order_is_decided_in_this_method": false}, "notes_on_the_results": {"notes": ["Within 1.5 eV of the Fermi level the density of states, per eV and atom and averaged over about 0.1 eV, is highest (0.88) at the lower end of that range. Within 1.5 eV of the Fermi level it is lowest (0.21) at +0.15 eV.", "The remaining notes are on the crystal's structure and ground state.", "The magnetic order is undecided, since the lowest states are too close to rank with confidence."]}, "run_times": {"this_property": ["Our DFT code, r²SCAN single point with density of states (46 atoms, 75 k-points, 486-point k-mesh for the density of states, spin-polarised): 6.9 min on 16 vCPUs (AMD EPYC)."]}}